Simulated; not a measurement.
{"formula": "Hf2TiRu", "space_group": "P4/mmm", "property": "magnetic moments under pressure", "method": {"name": "r²SCAN, from cells of slightly less and more volume with the shape and atoms relaxed, at 0 K", "program": "dft", "known_error": "In our tests of r²SCAN on three strongly magnetic metals, the net moment's fall with pressure was within 12% of the measured one in two of them, but three times too small in YFe₂, and in 29 crystals whose d ln m/d ln V was 1 or more, another meta-GGA found no magnetic order in half, and typically differed by a factor of two in the rest."}, "notes": ["The values leave out spin–orbit coupling.", "The remaining notes are on the crystal's structure and ground state.", "r²SCAN can give a metal moments that are too large, or that the real one lacks, and can choose the wrong order."], "values": {"log_moment_slope_with_log_volume": 0.76, "hydrostatic_bulk_modulus_GPa": 137}, "structure": {"cell": {"a": 3.257, "c": 6.954}, "sites": [["Hf", "2g", 0, 0, 0.2695], ["Ti", "1c", 0.5, 0.5, 0], ["Ru", "1d", 0.5, 0.5, 0.5]], "relaxed_in": "r²SCAN", "starting_structure": "a calculated one from the Alexandria database"}, "ground_state": {"method": "r²SCAN", "program": "dft", "energy_above_hull_meV_per_atom": 57, "magnetic_order": "antiferromagnetic"}, "notes_on_the_results": {"notes": ["With 2% less and more volume (steps of 0.02 in ln V), and the shape and atoms relaxed, in the same magnetic order, the pressure changes by +2.85 and −2.62 GPa, which is a bulk modulus of 137 GPa. Each 1% of volume changes a by 0.25% and c by 0.50%.", "The integral of the spin density's size, which is 0.48 μB per atom, changes by −1.37% when squeezed and by +1.67% when stretched, so d ln m/d ln V is 0.76."]}, "run_times": {"this_property": ["r²SCAN relaxation in a fixed cell, 5 runs (8 atoms, 800 k-points, spin-polarised): from 31 s (2 steps) to 50 s (3 steps) on 16 vCPUs (Intel Xeon), summing to 3.3 min."]}}